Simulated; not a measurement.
{"formula": "La3AgO6", "space_group": "P2/m", "property": "point defect", "of": {"defect": "interstitial Ag"}, "method": {"name": "HSE06 supercell at one k-point, with the atoms held where r²SCAN left them after a search in PBEsol, and corrected for its size", "program": "VASP 6.6.1, with our DFT code for the band gap and the permittivities, and pydefect 0.10.1 for the correction"}, "notes": ["Charges from +3 to −1 were calculated, in a supercell of 60 atoms whose images lie 10.5 Å apart. There, at one mean-value k-point, away from Γ, VASP relaxed twelve defect structures with PBEsol, and then, with r²SCAN, the best at each charge that the defect held. A relaxation stops, often at its first step in the second functional, once it is predicted to gain under 4 meV more in the first or 8 meV in the second, and that gain is counted. One that runs out of steps may have up to 50 meV left. The size correction (after Kumagai and Oba) uses a static permittivity of 15 to 22 by axis.", "VASP then ran HSE06 on five of the defect's structures and on the perfect cell, with the atoms held. Those are the states that were stable in r²SCAN or might become so, with any other spin that lay lowest in PBEsol but that neither of the two could hold, and the hybrid hasn't tested any other charge. The valence-band top is the perfect cell's highest level, moved by r²SCAN's step from its k-point to the true top, and the gap of 2.5 eV is HSE06's by our DFT code.", "Where Ag has a partly filled d or f shell, its levels are less sure, since its structures and spins come from semilocal functionals, and a hybrid too can misplace such a shell.", "No charge more positive than +3 was calculated, though it may reach one, so a level may be missing. Each charge's spin was chosen at a k-point that splits degenerate levels, and in PBEsol unless another came close there, so a higher one may be the true one. Only its likeliest places were calculated, so a lower one may have been missed. Only the nearest neighbours are listed, so longer bonds may be left out.", "The remaining notes are on the crystal's structure and ground state.", "In our tests on oxides and fluorides of Cu or Ag that is beyond divalent, the gap in r²SCAN was typically 45 to 65% narrower than HSE06's, which may itself be too wide."], "caution": "Some of these results are doubtful; see the notes after them.", "structure": {"cell": {"a": 3.979, "b": 5.754, "c": 6.978, "beta": 104.16}, "sites": [["Ag", "1a", 0, 0, 0], ["La", "1c", 0, 0, 0.5], ["La", "2n", 0.3854, 0.5, 0.2258], ["O", "2l", 0.5, 0.2538, 0.5], ["O", "4o", 0.1375, 0.2487, 0.8332]], "relaxed_in": "r²SCAN", "starting_structure": "a calculated one, made by putting other elements into a structure from the Materials Project or the Crystallography Open Database and relaxing it with the learned potential PET-OMat"}, "values": {"host_band_gap_eV": 2.47, "stable_charges": [3, 2, 1, -1], "further_charges_may_be_stable": true, "transition_levels": [{"charges": "+3/+2", "above_valence_band_eV": 0.6, "below_conduction_band_eV": 1.87}, {"charges": "+2/+1", "above_valence_band_eV": 1.07, "below_conduction_band_eV": 1.4}, {"charges": "+1/-1", "above_valence_band_eV": 1.52, "below_conduction_band_eV": 0.95}]}, "ground_state": {"method": "r²SCAN", "program": "our DFT code", "energy_above_hull_meV_per_atom": 0, "magnetic_order": "none"}, "notes_on_the_results": {"notes": ["As the Fermi level rises through the gap, the defect's charge goes from +3 to +2, then +1, then −1. (+3/+2) lies 0.60 eV above the valence-band top and 1.87 eV below the conduction-band bottom. (+2/+1) lies 1.07 eV above the valence-band top and 1.40 eV below the conduction-band bottom. (+1/−1) lies 1.52 eV above the valence-band top and 0.95 eV below the conduction-band bottom. It takes more than one electron at once (negative U), and there the charge 0 lies 0.17 eV higher.", "Counting from the valence-band top, the study from r²SCAN's energies, in the same gap, has (+3/+2) at 0.80 eV; (+2/+1) at 1.23 eV; (+1/0) at 1.57 eV; (0/−1) at 1.69 eV.", "At a charge of +3, it has 4 O at 2.02 Å, and one La atom has moved 0.9 Å away from it. At a charge of +2, with one unpaired electron and 66% of the atoms' spin on one Ag and two O, it has 4 O at 2.16 Å, and one La atom has moved 0.7 Å away from it. At a charge of +1, it has 4 O at 2.28 to 2.37 Å and 1 Ag at 2.53 Å. At a charge of −1, it has 4 O at 2.27 to 2.50 Å and 1 Ag at 2.63 Å, and one Ag atom has moved 1.3 Å away from it.", "HSE06 often makes so wide a gap too narrow, by a few tenths of an eV or, in the widest, by over 2 eV, so levels may lie further from one edge or both than is given, and one just inside the true gap may be missed.", "The remaining notes are on the crystal's structure and ground state.", "The crystal's relaxation began in space group P-1 with 10 atoms in the primitive cell, and ended within 0.03 Å of the higher symmetry of space group P2/m."], "on_the_method": {"known_error": "This sort of defect wasn't checked systematically, but donors' levels deeper than 0.1 eV were 0.3 eV from measured ones on average, and anion vacancies' 0.5 eV."}}, "run_times": {"this_property": ["Our DFT code, r²SCAN single point (10 atoms, 60 k-points): 18 s on 4 vCPUs (Intel Xeon).", "Our DFT code, r²SCAN single point (10 atoms, 256 k-points): 6 s on 16 vCPUs (AMD EPYC).", "Our DFT code, HSE06 single point with band energies (10 atoms, 108 k-points, bands at 4 k-points): 3.4 min on 16 vCPUs (Intel Xeon).", "Our DFT code, r²SCAN single point with band energies (10 atoms, 128 k-points, bands at 4 k-points): 22 s on 4 vCPUs (Intel Xeon).", "Our DFT code, r²SCAN DFPT Γ-point phonons, permittivity and Born charges with their ground state (10 atoms, 90 k-points, further k-points of its own for the field's response): 38 s on 16 vCPUs (AMD EPYC).", "pydefect, finite-size charge corrections, 18 runs: 2 to 3 s each on 4 vCPUs, summing to 43 s.", "Its runs, timed or not, include those on the perfect crystal, and the semilocal search for the defect's structures."]}}